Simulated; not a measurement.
{"material": "amorphous Al₇₇B₂₃ oxide", "family": "silicate glasses and oxynitrides", "design": {"base": "Al", "second": "B", "second_percent": 23, "third": null, "third_percent": 0, "fourth": null, "fourth_percent": 0, "nitrogen": 0}, "nominal_atomic_percent": {"Al": 30.8, "B": 9.2, "O": 60.0}, "method": "One cell of this glass, which learned potentials quenched from the melt and DFT then relaxed. One cell's values scatter about the glass's. Springs kept the hot anions from pairing. So fast a quench leaves more disorder than a real glass has, and the composition may really crystallise or unmix. VASP then calculated the cells in r²SCAN+rVV10 at one k-point, without spin. A cell counts as relaxed if no force is over 0.15 eV/Å. A learned potential proposes how the ions follow a strain or a field, and directions in which it slides are pinned. That can leave one cell's modulus a fifth too high. The moduli are Voigt's averages, an upper bound. Neighbours are counted within 1.32 times the cation's usual distance to its three nearest anions, and their means are over the cations. The mean bond length averages each kind of bond's median. The formation energy is from the elements' crystals and molecules, whose runs had their own cutoff and k-meshes, with no correction. The electrons' responses are plain r²SCAN's. The spectrum is of independent electrons on a finer mesh, with the empty bands raised by HSE06's shift. Tauc's line is fitted where α is 30,000 to 200,000 per cm, and no gap is given where it ends well below the cells' lowest transitions. The index is at 633 nm, from ε∞ in a finite field, with that spectrum's dispersion.", "check_against_measurements": {"summary": "Against measurements on dense films and bulk glasses of oxides and oxynitrides, this method's mean error, and its root-mean-square error in a change, were: density 1% low and 5% (45 cases); Young's modulus 18% low and 21% (29 cases); index 1% high and 3% (34 cases); dielectric constant κ 3% low and 37% (76 cases); Tauc gap 13% low and 23% (31 cases, and 1 with no value). Over amorphous materials of all sorts, they were 1% high and 2% for 50 bond lengths, and 1% high and 13% for 53 coordination numbers. No formation energy or thermal conductivity was compared.", "properties": {"density": {"bar": "met", "least_change_taken_as_resolved": "12%"}, "Young's modulus": {"bar": "missed, with an error in a change of 21% (23% among films), against a bar of 11% and 64% for predicting no change", "least_change_taken_as_resolved": "26%"}, "refractive index": {"bar": "missed, with an error in a change of 4.1% among films, against a bar of 3.5% and 19% for predicting no change", "least_change_taken_as_resolved": "7%"}, "dielectric constant κ": {"bar": "missed, with an error in a change of 37% (45% among films), against a bar of 15% and 90% for predicting no change", "least_change_taken_as_resolved": "45%"}, "Tauc gap": {"bar": "missed, with an error in a change of 23%, against a bar of 9% and 39% for predicting no change", "least_change_taken_as_resolved": "26%"}, "mean bond length": {"bar": "missed, with an error in a change of 2.7% among films, against a bar of 2% and 22% for predicting no change", "least_change_taken_as_resolved": "4%"}, "mean coordination number": {"bar": "missed, with an error in a change of 13% (15% among films), against a bar of 10% and 69% for predicting no change", "least_change_taken_as_resolved": "17%"}}}, "atoms_in_the_cell": {"Al": 30, "B": 10, "O": 60}, "density_g_per_cm3": 2.848, "youngs_modulus_gpa": 118.683, "mean_coordination": 4.15, "mean_bond_length_angstrom": 1.72, "formation_energy_ev_per_atom": -3.022, "static_dielectric_constant": 6.871, "refractive_index": 1.631, "tauc_gap_ev": 5.827, "bulk_modulus_gpa": 82.392, "shear_modulus_gpa": 47.1, "electronic_dielectric_constant": 2.624, "hse06_gap_between_levels_at_gamma_ev": 5.536, "failures": [], "structure_from_the_learned_potential": {"cubic_cell_side_angstrom": 10.333, "positions_angstrom": {"Al": [[9.602, 6.034, 6.934], [8.723, 8.922, 7.533], [3.341, 8.825, 9.22], [8.015, 3.587, 2.962], [1.76, 5.888, 0.345], [7.664, 2.446, 8.104], [5.942, 10.198, 7.958], [4.834, 6.749, 0.692], [3.529, 3.692, 6.929], [0.02, 2.474, 2.739], [2.777, 9.185, 3.898], [5.322, 2.529, 9.627], [5.885, 7.305, 8.738], [10.308, 5.684, 3.821], [5.072, 0.486, 3.777], [6.168, 9.783, 0.69], [2.212, 6.526, 5.773], [0.296, 9.787, 5.31], [5.369, 4.064, 2.397], [6.331, 2.896, 5.427], [7.953, 0.274, 2.698], [7.361, 4.822, 10.33], [4.028, 1.458, 1.434], [5.084, 5.779, 6.167], [1.144, 1.887, 5.56], [8.53, 7.857, 4.491], [3.054, 2.915, 3.926], [7.985, 0.74, 5.543], [3.057, 9.58, 6.489], [3.312, 6.111, 3.021]], "B": [[2.472, 3.69, 9.096], [0.499, 3.843, 7.265], [1.411, 7.387, 8.172], [3.702, 8.888, 1.657], [9.997, 0.752, 8.929], [8.817, 6.809, 9.497], [1.206, 1.566, 0.361], [5.858, 6.598, 3.611], [0.024, 7.499, 2.026], [8.98, 8.841, 0.728]], "O": [[8.091, 9.854, 1.05], [1.407, 2.261, 3.763], [5.268, 3.968, 6.325], [6.242, 0.226, 2.425], [6.537, 3.772, 3.903], [2.709, 8.136, 5.479], [1.189, 6.858, 9.364], [2.482, 1.683, 0.751], [9.846, 4.565, 7.809], [2.971, 2.63, 5.662], [8.774, 7.15, 8.103], [4.864, 3.135, 0.945], [6.857, 3.549, 9.252], [0.167, 2.003, 1.124], [8.239, 9.668, 4.14], [9.08, 1.726, 8.734], [8.5, 7.879, 10.266], [8.876, 5.579, 9.972], [9.505, 8.537, 5.969], [4.348, 2.009, 3.179], [7.176, 4.174, 1.588], [0.915, 1.003, 9.46], [0.718, 6.39, 1.683], [4.823, 6.408, 4.527], [7.006, 7.181, 3.908], [4.232, 7.308, 9.308], [1.935, 4.238, 10.149], [5.142, 0.817, 0.122], [5.111, 8.442, 1.26], [3.261, 7.913, 2.771], [0.946, 6.714, 7.011], [1.728, 5.889, 4.194], [6.253, 6.176, 10.083], [1.628, 0.286, 6.265], [3.36, 5.49, 6.607], [7.78, 2.52, 6.346], [1.086, 9.525, 3.824], [2.891, 9.013, 0.527], [0.434, 3.415, 6.005], [6.404, 9.015, 9.217], [7.394, 9.932, 6.889], [3.809, 3.298, 8.737], [6.09, 6.772, 7.129], [2.102, 8.542, 7.982], [3.744, 10.135, 2.433], [9.662, 7.278, 3.201], [6.309, 1.189, 4.905], [4.221, 9.757, 7.84], [5.469, 6.013, 2.371], [3.972, 10.101, 4.963], [3.3, 6.02, 1.171], [1.785, 3.599, 7.859], [10.169, 8.686, 1.362], [6.062, 1.573, 8.2], [9.694, 4.158, 3.138], [9.74, 9.782, 8.587], [8.623, 1.893, 2.991], [3.704, 4.374, 3.236], [9.769, 0.988, 5.445], [9.22, 6.069, 5.238]]}}, "structure_relaxed_by_dft": {"cubic_cell_side_angstrom": 10.306, "positions_angstrom": {"Al": [[9.558, 6.017, 6.902], [8.692, 8.887, 7.526], [3.336, 8.805, 9.198], [7.994, 3.592, 2.966], [1.744, 5.87, 0.356], [7.651, 2.455, 8.076], [5.935, 10.177, 7.935], [4.826, 6.723, 0.689], [3.506, 3.683, 6.922], [0.015, 2.462, 2.731], [2.774, 9.162, 3.891], [5.307, 2.523, 9.591], [5.885, 7.285, 8.711], [10.281, 5.696, 3.767], [5.067, 0.482, 3.769], [6.17, 9.754, 0.681], [2.196, 6.509, 5.762], [0.295, 9.755, 5.292], [5.353, 4.045, 2.389], [6.312, 2.893, 5.42], [7.94, 0.281, 2.684], [7.354, 4.804, 0.001], [4.031, 1.457, 1.427], [5.062, 5.76, 6.149], [1.138, 1.88, 5.546], [8.501, 7.845, 4.482], [3.048, 2.903, 3.915], [7.966, 0.741, 5.525], [3.049, 9.552, 6.479], [3.298, 6.095, 3.018]], "B": [[2.449, 3.673, 9.086], [0.469, 3.826, 7.247], [1.392, 7.364, 8.16], [3.698, 8.867, 1.655], [9.969, 0.739, 8.912], [8.812, 6.778, 9.491], [1.212, 1.535, 0.358], [5.839, 6.579, 3.6], [0.042, 7.526, 2.02], [8.984, 8.841, 0.706]], "O": [[8.081, 9.846, 1.031], [1.404, 2.255, 3.751], [5.246, 3.957, 6.32], [6.23, 0.225, 2.414], [6.512, 3.778, 3.902], [2.697, 8.115, 5.469], [1.161, 6.84, 9.355], [2.489, 1.682, 0.743], [9.773, 4.542, 7.78], [2.96, 2.619, 5.65], [8.745, 7.124, 8.091], [4.851, 3.124, 0.936], [6.841, 3.543, 9.225], [0.162, 1.931, 1.134], [8.216, 9.65, 4.128], [9.059, 1.719, 8.701], [8.497, 7.837, 10.273], [8.874, 5.544, 9.963], [9.481, 8.515, 5.962], [4.353, 2.011, 3.17], [7.157, 4.15, 1.585], [0.93, 0.998, 9.415], [0.721, 6.388, 1.704], [4.79, 6.384, 4.51], [6.978, 7.174, 3.907], [4.23, 7.292, 9.283], [1.91, 4.218, 10.144], [5.143, 0.811, 0.109], [5.111, 8.418, 1.251], [3.266, 7.891, 2.773], [0.93, 6.682, 6.997], [1.721, 5.88, 4.18], [6.245, 6.152, 10.05], [1.622, 0.281, 6.253], [3.344, 5.478, 6.599], [7.769, 2.523, 6.323], [1.083, 9.494, 3.805], [2.88, 8.991, 0.527], [0.42, 3.406, 5.984], [6.407, 8.987, 9.186], [7.377, 9.902, 6.868], [3.791, 3.287, 8.722], [6.079, 6.755, 7.098], [2.094, 8.516, 7.967], [3.739, 10.117, 2.43], [9.623, 7.302, 3.18], [6.293, 1.191, 4.894], [4.216, 9.73, 7.826], [5.465, 5.994, 2.356], [3.969, 10.071, 4.956], [3.289, 6.004, 1.168], [1.763, 3.594, 7.846], [10.183, 8.706, 1.337], [6.045, 1.579, 8.158], [9.68, 4.157, 3.102], [9.685, 9.734, 8.618], [8.593, 1.899, 2.994], [3.692, 4.362, 3.225], [9.747, 0.986, 5.429], [9.194, 6.06, 5.2]]}}, "run_times": ["melt and quench on the learned potential PET-MAD-S 1.6 (with VASP's single points, to correct its pressure), 5 runs (100 atoms): 5,990 to 9,045 s each on 4 vCPUs (AMD EPYC).", "r²SCAN+rVV10 relaxation in VASP, 6 runs (100 atoms): 188 to 607 s each on 16 vCPUs (AMD EPYC, Intel Xeon).", "r²SCAN response to a field in VASP, 4 runs (100 atoms): 382 to 872 s each on 16 vCPUs (AMD EPYC, Intel Xeon).", "r²SCAN+rVV10 force constants in VASP, 4 runs (100 atoms): 361 to 614 s each on 16 vCPUs (AMD EPYC, Intel Xeon).", "r²SCAN+rVV10 elastic constants in VASP, 6 runs (100 atoms): 512 to 1,619 s each on 16 vCPUs (AMD EPYC).", "HSE06 levels in VASP, 4 runs (100 atoms): 66 to 149 s each on 16 vCPUs (AMD EPYC, Intel Xeon).", "r²SCAN optical spectrum in VASP, 4 runs (100 atoms): 263 to 579 s each on 16 vCPUs (AMD EPYC).", "melt and quench on the learned potential PET-MAD-S 1.6 (100 atoms): 7,659 s on 4 vCPUs (AMD EPYC)."]}